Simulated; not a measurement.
{"formula": "Ga3AsTe2Se", "space_group": "Cm", "property": "Seebeck coefficient against doping and temperature", "of": {"carriers": "electrons"}, "method": {"name": "Boltzmann equation at a constant relaxation time, on r²SCAN's bands with spin–orbit coupling and without rVV10", "program": "The DFT code and BoltzTraP2 26.3.1", "known_error": "In our tests on 18 doped crystals with gaps under 1 eV in r²SCAN, it missed 76 measured coefficients by 24 μV/K in the median, and nine in ten by under 100."}, "notes": ["BoltzTraP2 interpolated the bands from 464 k-points that symmetry leaves distinct, and misses further points near the edges by about 1 meV.", "Each mass is that of one parabolic band with as many electrons and the same conductivity or Seebeck coefficient. Those are of the electrons alone, and count the undoped crystal's own among them.", "The values without an axis are for grains of all orientations side by side. In so low a symmetry the axes are the conductivity's principal ones, which are found anew at each doping and temperature.", "While one sign of carrier conducts, the coefficient depends on how the relaxation time changes with energy, and not on its length. The second set of values has scattering in proportion to the density of states, which in doped crystals missed measurements by more, nearly always falling short, and sometimes had the wrong sign.", "Doping only moves the Fermi level in the static crystal's bands, which is crude at 10²¹ per cm³. Phonon drag and polarons are left out, and whether the crystal can be so doped or so heated isn't calculated.", "The remaining notes are on the crystal's structure and ground state.", "Without spin–orbit coupling, a narrow gap in r²SCAN+rVV10 of a compound of Sb, Te, Hg or Tl can be too wide as well as too narrow."], "caution": "Some of these results are doubtful; see the notes after them.", "structure": {"cell": {"a": 13.361, "b": 4.065, "c": 7.073, "beta": 99.12}, "sites": [["Ga", "2a", 0, 0, 0], ["Ga", "2a", 0.2358, 0, 0.7912], ["Ga", "2a", 0.4863, 0, 0.527], ["As", "2a", 0.4242, 0, 0.8335], ["Te", "2a", 0.6836, 0, 0.5537], ["Te", "2a", 0.9103, 0, 0.3132], ["Se", "2a", 0.1775, 0, 0.0867]], "relaxed_in": "r²SCAN+rVV10", "starting_structure": "a calculated one, made by putting other elements into a structure from the Materials Project or the Crystallography Open Database and relaxing it with the learned potential PET-OMat"}, "values": {"net_doping_per_cm3": [1e+18, 1e+19, 1e+20, 1e+21], "seebeck_coefficient_microvolt_per_K": {"300 K": [-293, -168, -80, -25], "600 K": [-472, -290, -145, -51], "900 K": [-542, -368, -197, -76]}, "seebeck_coefficient_with_scattering_by_density_of_states_microvolt_per_K": {"300 K": [-180, -25, -28, 0], "600 K": [-310, -131, -49, -5], "900 K": [-396, -213, -81, -13]}, "seebeck_coefficient_by_axis_microvolt_per_K": {"best conducting": {"300 K": [-299, -172, -78, -26], "600 K": [-474, -291, -144, -52], "900 K": [-552, -369, -197, -77]}, "second": {"300 K": [-281, -154, -83, -30], "600 K": [-463, -284, -150, -59], "900 K": [-525, -372, -206, -87]}, "third": {"300 K": [-302, -183, -80, -14], "600 K": [-480, -296, -142, -33], "900 K": [-548, -364, -187, -55]}}, "conductivity_over_relaxation_time_1e18_per_ohm_m_s": {"300 K": [0.19, 1.6, 12, 76], "600 K": [0.14, 1.3, 11, 73], "900 K": [0.12, 1.1, 10, 70]}, "conductivity_over_relaxation_time_by_axis_1e18_per_ohm_m_s": {"best conducting": {"300 K": [0.23, 2.0, 15, 96], "600 K": [0.17, 1.7, 14, 93], "900 K": [0.15, 1.4, 13, 89]}, "second": {"300 K": [0.21, 1.6, 11, 82], "600 K": [0.14, 1.3, 11, 80], "900 K": [0.12, 1.1, 9.9, 78]}, "third": {"300 K": [0.13, 1.2, 9.7, 49], "600 K": [0.11, 1.0, 8.9, 47], "900 K": [0.093, 0.87, 7.9, 44]}}, "undoped_seebeck_coefficient_microvolt_per_K": {"600 K": -454, "900 K": -354}, "undoped_seebeck_coefficient_with_scattering_by_density_of_states_microvolt_per_K": {"600 K": -685, "900 K": -459}, "undoped_seebeck_coefficient_by_axis_microvolt_per_K": {"best conducting": {"600 K": -114, "900 K": -108}, "second": {"600 K": -685, "900 K": -522}, "third": {"600 K": -746, "900 K": -543}}, "undoped_conductivity_over_relaxation_time_1e18_per_ohm_m_s": {"600 K": 0.00081, "900 K": 0.03}, "undoped_conductivity_over_relaxation_time_by_axis_1e18_per_ohm_m_s": {"best conducting": {"600 K": 0.001, "900 K": 0.038}, "second": {"600 K": 0.00087, "900 K": 0.033}, "third": {"600 K": 0.00052, "900 K": 0.02}}, "undoped_carriers_of_each_sign_per_cm3": {"600 K": 4400000000000000.0, "900 K": 2e+17}, "fermi_level_above_the_conduction_band_bottom_eV": {"300 K": [-0.01, 0.07, 0.2, 0.5], "600 K": [-0.11, 0.01, 0.18, 0.49], "900 K": [-0.25, -0.07, 0.13, 0.47]}, "conductivity_mass_in_electron_masses": {"300 K": [0.15, 0.18, 0.24, 0.37], "600 K": [0.2, 0.21, 0.25, 0.38], "900 K": [0.24, 0.25, 0.28, 0.4]}, "seebeck_mass_in_electron_masses": {"300 K": [0.21, 0.34, 0.6, 0.83], "600 K": [0.42, 0.47, 0.63, 0.86], "900 K": [0.57, 0.58, 0.67, 0.88]}, "highest_power_factor_over_relaxation_time_1e10_W_per_m_K2_s": {"300 K": 7.7, "600 K": 25, "900 K": 46}, "doping_at_that_power_factor_per_cm3": {"300 K": 1e+20, "600 K": 2e+20, "900 K": 3e+20}, "seebeck_coefficient_at_that_power_factor_microvolt_per_K": {"300 K": -80, "600 K": -108, "900 K": -124}, "with_a_coefficient_of_at_least_100_microvolt_per_K": {"highest_power_factor_over_relaxation_time_1e10_W_per_m_K2_s": {"300 K": 7.4}, "doping_at_that_power_factor_per_cm3": {"300 K": 6e+19}, "seebeck_coefficient_at_that_power_factor_microvolt_per_K": {"300 K": -101}}, "gap_of_these_bands_eV": 0.88}, "ground_state": {"method": "r²SCAN+rVV10", "program": "dft", "energy_above_hull_meV_per_atom": 17, "magnetic_order": "none"}, "notes_on_the_results": {"notes": ["The undoped crystal's own electrons and holes change the coefficient by 10 μV/K or more up to 10¹⁸ per cm³ at 900 K, and the second set's often at heavier doping and lower temperature too. Those values hang on the gap, and on giving electrons and holes the same relaxation time. r²SCAN usually makes a gap too narrow. HSE06 gives these bands a gap of 1.31 eV.", "The bands have a gap of 0.88 eV, against a gap of 0.96 eV without spin–orbit coupling.", "Within 0.3 eV of their bottom, the conduction bands have minima at Γ (one valley), at the zone-boundary point k = (0.5, 0.5, −0.5) (2 valleys, 0.08 eV higher) and at the zone-boundary point k = (1, 0, 0) (one valley, 0.16 eV higher). Here k is in the reciprocal axes of the conventional cell. Valleys with a barrier of under 15 meV between them count as one.", "The undoped values hang on the gap, and the coefficient above all on the assumption that electrons and holes have the same relaxation time. At 600 K they hold only for a perfect crystal, since a real one's defects can outnumber so few carriers. At 300 K the gap is too wide for the sums to give them.", "The highest power factor is sought among the dopings of 10¹⁷ to 10²¹ per cm³ that give the coefficient the carriers' own sign, and leave the Fermi level within 0.5 eV of the gap. At 300 K its coefficient is under 100 μV/K in size, so the carriers' own conduction of heat would leave a poor thermoelectric."]}, "run_times": {"this_property": ["r²SCAN single point, 2 runs (7 atoms): 11 s (60 k-points) and 25 s (225 k-points) on 4 vCPUs (AMD EPYC).", "r²SCAN single point with band energies (7 atoms, 128 k-points, bands at 180 k-points): 15 s on 16 vCPUs (AMD EPYC).", "r²SCAN single point with band energies (7 atoms, 128 k-points, bands at 15 k-points): 20 s on 4 vCPUs (AMD EPYC).", "r²SCAN+SOC single point with band energies, 4 runs (7 atoms, 96 k-points): from 22 s (bands at 50 k-points) to 47 s (bands at 210 k-points) on 16 vCPUs (AMD EPYC), summing to 2.1 min.", "BoltzTraP2, band interpolation and Boltzmann transport (7 atoms, 16 bands, 464 irreducible k-points): 36 s on 4 vCPUs (Intel Xeon).", "BoltzTraP2, band interpolation and search for valleys (7 atoms, 16 bands, 464 irreducible k-points): 31 s on 4 vCPUs (AMD EPYC).", "Together these used 46 vCPU-minutes."]}}